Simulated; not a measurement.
{"material": "amorphous Lu₂O₃ on In₂AsP", "family": "amorphous insulators on silicon, germanium and other cubic channels", "design": {"channel": "In2AsP", "host": "Lu", "guest": null, "share": 0.3, "nitrogen": 0}, "what": "one periodic stack of amorphous Lu₂O₃ and In₂AsP(001), with two interfaces", "formula": "In48Lu58As20O99P20", "method": "A stack is periodic, with two abrupt interfaces on In₂AsP(001), and has no native oxide, interlayer, hydrogen or fixed charge. Both of the channel's faces end in In. The insulator has just enough extra anions to take the electrons of the faces' cut bonds. The channel is an unstrained, ordered cell of eight atoms, and not a random alloy. The insulator was melted and quenched between the faces by the learned potential PET-MAD, with every mass set to 25 u, under restraints that keep the channel whole, its back bonds free of anions, the anions apart and the film unpolarised. Then r²SCAN relaxed it for up to about eight steps at one k-point, with the channel's inner planes held, and lined up the two sides by the potentials at their atoms. The insulator's edges are medians over 6 cells of the glass alone, which PET-MAD quenched and r²SCAN relaxed. They are from PBE0 with 1/ε∞ of exact exchange, in one snapshot of PET-MAD's zero-point and 300 K vibrations. The channel's edges are HSE06's at r²SCAN's lattice, with the valence edge raised as spin–orbit coupling raises r²SCAN's. The code is our DFT code, but for the channel's lattice and spin–orbit shift and the glass's ε∞, which are VASP's.", "check_against_measurements": {"summary": "This method failed its check, against internal photoemission from one group on 12 channels and photoemission from seven groups on silicon. Between channels, a change in the insulator's conduction edge over the channel's valence edge was 0.68 eV off (root mean square), where 0.5 was allowed and predicting no change gives 0.70. A change of insulator was 0.69 eV off for electrons, against 0.64, and 0.87 for holes, against 0.92. Without silica, both were about twice as far off as predicting no change. Against internal photoemission, the conduction edges of insulators other than silica lay 0.5 eV too low on silicon, on average, and 0.5 eV too high on germanium. Barriers for holes were 0.7 eV too high on average, and Al₂O₃'s and HfO₂'s on silicon 0.9 to 2.3 eV too high. Nine of the alloy channels weren't compared, SiGe among them. The channel's gap, which the barrier for electrons subtracts, is unchecked, as are the density, the permittivity and the bonds.", "properties": {}}, "caveats": ["The potential feels no long-range field, and it sets where the ions near the interface end up, and so the interface's dipole. Melting eight pairs again in r²SCAN moved their mean barriers by up to 0.7 eV, and the standard errors leave that out.", "A stack has a gap if r²SCAN gives it over 0.3 eV at its one k-point. The others are averaged in, and the mean is unsound if they are the majority.", "By our own rule, a cell is partly crystallised if its cations' strongest Bragg peak is over half a perfect crystal's. Glassy ones have 0.15 to 0.4 of it, and some lie between.", "The hybrid's gaps of these glasses can miss those of real films by about 2 eV either way. Silica's is 9.9 eV against a measured 8.9 (Afanas'ev and Stesmans, 2000)."], "this_stack": {"electron_barrier_ev": 2.619, "hole_barrier_ev": 2.132, "r2scan_gap_at_one_k_point_ev": 1.289}, "mean_of_all_stacks": {"electron_barrier_ev": 2.565, "hole_barrier_ev": 2.186, "percent_with_a_gap": 100.0}, "partly_crystallised": false, "strongest_bragg_peak_of_the_cations": 0.182, "mean_atom_of_the_channel_faces": {"bonds_to_insulator_anions": 2.25, "bonds_to_insulator_cations": 0.188, "bonds_along_the_face": 0.0, "share_with_under_four_bonds": 0.062}, "largest_force_left_ev_angstrom": 0.535, "quench_ps": 13.8, "structure_from_learned_potential": {"lattice_angstrom": [[12.012, 0.0, 0.0], [0.0, 12.012, 0.0], [0.0, 0.0, 32.36]], "sites_fractional": [["In", 0.0236, 0.9855, 0.4701], ["In", 0.2641, 0.2404, 0.4815], ["In", 0.0263, 0.5186, 0.4613], ["In", 0.255, 0.7511, 0.4744], ["In", 0.5224, 0.9911, 0.4596], ["In", 0.7264, 0.2219, 0.4713], ["In", 0.5154, 0.4998, 0.4523], ["In", 0.7284, 0.7361, 0.4626], ["P", 0.1357, 0.3663, 0.4237], ["As", 0.3807, 0.1287, 0.422], ["P", 0.1386, 0.8697, 0.4199], ["As", 0.3768, 0.6356, 0.4175], ["P", 0.6365, 0.3601, 0.4168], ["As", 0.8837, 0.12, 0.4249], ["P", 0.6295, 0.8667, 0.4127], ["As", 0.8789, 0.6304, 0.4179], ["In", 0.0055, 0.2491, 0.3747], ["In", 0.2494, 0.0041, 0.373], ["In", 0.0107, 0.7568, 0.3711], ["In", 0.2452, 0.4987, 0.3732], ["In", 0.5029, 0.2482, 0.3707], ["In", 0.7555, 0.0065, 0.3722], ["In", 0.5027, 0.7486, 0.368], ["In", 0.7499, 0.5002, 0.3711], ["P", 0.125, 0.125, 0.3248], ["As", 0.375, 0.375, 0.3248], ["P", 0.125, 0.625, 0.3248], ["As", 0.375, 0.875, 0.3248], ["P", 0.625, 0.125, 0.3248], ["As", 0.875, 0.375, 0.3248], ["P", 0.625, 0.625, 0.3248], ["As", 0.875, 0.875, 0.3248], ["In", 0.004, 0.0, 0.2784], ["In", 0.246, 0.25, 0.2784], ["In", 0.004, 0.5, 0.2784], ["In", 0.246, 0.75, 0.2784], ["In", 0.504, 0.0, 0.2784], ["In", 0.746, 0.25, 0.2784], ["In", 0.504, 0.5, 0.2784], ["In", 0.746, 0.75, 0.2784], ["P", 0.125, 0.375, 0.232], ["As", 0.375, 0.125, 0.232], ["P", 0.125, 0.875, 0.232], ["As", 0.375, 0.625, 0.232], ["P", 0.625, 0.375, 0.232], ["As", 0.875, 0.125, 0.232], ["P", 0.625, 0.875, 0.232], ["As", 0.875, 0.625, 0.232], ["In", 0.004, 0.25, 0.1856], ["In", 0.246, 0.0, 0.1856], ["In", 0.004, 0.75, 0.1856], ["In", 0.246, 0.5, 0.1856], ["In", 0.504, 0.25, 0.1856], ["In", 0.746, 0.0, 0.1856], ["In", 0.504, 0.75, 0.1856], ["In", 0.746, 0.5, 0.1856], ["P", 0.125, 0.125, 0.1392], ["As", 0.375, 0.375, 0.1392], ["P", 0.125, 0.625, 0.1392], ["As", 0.375, 0.875, 0.1392], ["P", 0.625, 0.125, 0.1392], ["As", 0.875, 0.375, 0.1392], ["P", 0.625, 0.625, 0.1392], ["As", 0.875, 0.875, 0.1392], ["In", 0.9949, 0.01, 0.0925], ["In", 0.2463, 0.2499, 0.0912], ["In", 0.0033, 0.5063, 0.0898], ["In", 0.2363, 0.7603, 0.0938], ["In", 0.4957, 0.0099, 0.0903], ["In", 0.7414, 0.2515, 0.0912], ["In", 0.5103, 0.4937, 0.0936], ["In", 0.7536, 0.7446, 0.0937], ["P", 0.1296, 0.3793, 0.0452], ["As", 0.37, 0.1393, 0.0362], ["P", 0.1252, 0.8952, 0.0474], ["As", 0.3643, 0.6177, 0.0546], ["P", 0.6221, 0.3742, 0.0427], ["As", 0.861, 0.1245, 0.0434], ["P", 0.6372, 0.885, 0.0533], ["As", 0.8747, 0.6298, 0.0411], ["In", 0.9871, 0.2683, 0.0029], ["In", 0.199, 0.0493, 0.9941], ["In", 0.9878, 0.7879, 0.0014], ["In", 0.2856, 0.4728, 0.0007], ["In", 0.4653, 0.3099, 0.9904], ["In", 0.752, 0.9722, 0.992], ["In", 0.5236, 0.732, 0.0233], ["In", 0.7481, 0.4904, 0.9935], ["O", 0.4927, 0.146, 0.6959], ["O", 0.1959, 0.1103, 0.7577], ["O", 0.3692, 0.6766, 0.5281], ["O", 0.7017, 0.5404, 0.6516], ["Lu", 0.131, 0.2785, 0.7559], ["Lu", 0.7828, 0.9595, 0.7978], ["Lu", 0.2691, 0.7694, 0.9533], ["O", 0.7961, 0.1161, 0.8324], ["Lu", 0.7047, 0.2294, 0.909], ["Lu", 0.7768, 0.9406, 0.5389], ["O", 0.5775, 0.7104, 0.6066], ["Lu", 0.6506, 0.2157, 0.8061], ["O", 0.0954, 0.7305, 0.9581], ["O", 0.9156, 0.9271, 0.9743], ["O", 0.8419, 0.8481, 0.5923], ["Lu", 0.0503, 0.2043, 0.5438], ["O", 0.0797, 0.7653, 0.6013], ["O", 0.2804, 0.1759, 0.6557], ["Lu", 0.7552, 0.4685, 0.7988], ["O", 0.2322, 0.5417, 0.856], ["O", 0.2286, 0.9443, 0.9459], ["O", 0.4146, 0.4289, 0.4988], ["Lu", 0.8703, 0.2302, 0.7208], ["Lu", 0.5986, 0.4612, 0.8851], ["O", 0.591, 0.5111, 0.5628], ["Lu", 0.3737, 0.1255, 0.7451], ["O", 0.303, 0.9898, 0.6983], ["Lu", 0.7761, 0.4943, 0.5247], ["O", 0.0913, 0.077, 0.8735], ["O", 0.3153, 0.3076, 0.7426], ["Lu", 0.9648, 0.5496, 0.7043], ["O", 0.6226, 0.2494, 0.5275], ["O", 0.7745, 0.0846, 0.9372], ["O", 0.6423, 0.8911, 0.9518], ["O", 0.919, 0.2445, 0.8963], ["Lu", 0.2601, 0.7585, 0.5772], ["O", 0.3317, 0.9193, 0.5991], ["O", 0.0952, 0.4671, 0.7546], ["O", 0.9462, 0.5398, 0.5174], ["O", 0.9758, 0.6998, 0.7428], ["Lu", 0.2805, 0.0118, 0.5405], ["O", 0.3739, 0.1921, 0.5344], ["Lu", 0.4708, 0.677, 0.7529], ["O", 0.0351, 0.6744, 0.846], ["Lu", 0.1408, 0.055, 0.6884], ["O", 0.8227, 0.5793, 0.5821], ["O", 0.0069, 0.5072, 0.632], ["O", 0.166, 0.1225, 0.5802], ["O", 0.2058, 0.3705, 0.6354], ["O", 0.8127, 0.7614, 0.8086], ["O", 0.533, 0.6334, 0.6901], ["O", 0.7907, 0.2983, 0.774], ["Lu", 0.3587, 0.3372, 0.678], ["O", 0.186, 0.9105, 0.8156], ["O", 0.2075, 0.7152, 0.7802], ["Lu", 0.6368, 0.7268, 0.8273], ["O", 0.4365, 0.7742, 0.97], ["O", 0.957, 0.94, 0.7964], ["Lu", 0.2652, 0.5075, 0.5239], ["Lu", 0.4535, 0.7698, 0.6582], ["O", 0.896, 0.3766, 0.6832], ["O", 0.6875, 0.5651, 0.8471], ["O", 0.7067, 0.3176, 0.6088], ["O", 0.1038, 0.3003, 0.8257], ["O", 0.4795, 0.5818, 0.9046], ["O", 0.7485, 0.894, 0.7355], ["Lu", 0.6417, 0.5031, 0.713], ["Lu", 0.4281, 0.3836, 0.7898], ["O", 0.208, 0.858, 0.5241], ["O", 0.734, 0.1515, 0.6894], ["Lu", 0.8233, 0.4385, 0.6256], ["O", 0.635, 0.6307, 0.9863], ["O", 0.5343, 0.2739, 0.9317], ["O", 0.6328, 0.0632, 0.7743], ["Lu", 0.3334, 0.4677, 0.9003], ["Lu", 0.229, 0.5859, 0.7351], ["O", 0.2577, 0.7726, 0.8889], ["O", 0.6968, 0.7582, 0.8894], ["O", 0.1031, 0.8973, 0.7261], ["Lu", 0.2905, 0.2514, 0.5925], ["O", 0.2846, 0.2916, 0.9049], ["Lu", 0.2686, 0.8795, 0.7501], ["Lu", 0.0416, 0.3238, 0.6441], ["Lu", 0.9011, 0.2566, 0.8269], ["Lu", 0.9999, 0.925, 0.584], ["O", 0.8227, 0.3238, 0.5136], ["O", 0.4578, 0.1979, 0.8045], ["O", 0.9171, 0.6087, 0.9157], ["O", 0.3708, 0.5519, 0.7788], ["O", 0.6463, 0.5874, 0.4873], ["O", 0.6653, 0.0557, 0.4922], ["Lu", 0.4318, 0.2114, 0.8791], ["O", 0.4445, 0.9707, 0.5165], ["O", 0.9402, 0.8955, 0.5144], ["O", 0.6415, 0.6482, 0.7644], ["Lu", 0.5037, 0.3615, 0.5483], ["Lu", 0.7986, 0.7255, 0.7416], ["Lu", 0.87, 0.7363, 0.8732], ["O", 0.3508, 0.752, 0.7146], ["O", 0.5923, 0.4039, 0.771], ["Lu", 0.5206, 0.5329, 0.6279], ["Lu", 0.6349, 0.0131, 0.7113], ["O", 0.9004, 0.3954, 0.9755], ["O", 0.1805, 0.5806, 0.5733], ["Lu", 0.0759, 0.4838, 0.8257], ["O", 0.1249, 0.6396, 0.6843], ["O", 0.1921, 0.3359, 0.5336], ["Lu", 0.501, 0.0073, 0.8222], ["O", 0.8758, 0.9121, 0.8861], ["Lu", 0.5435, 0.0983, 0.5476], ["O", 0.5344, 0.9242, 0.6673], ["Lu", 0.9479, 0.0474, 0.9212], ["Lu", 0.8911, 0.4344, 0.9089], ["Lu", 0.756, 0.7105, 0.6213], ["O", 0.6926, 0.062, 0.5787], ["O", 0.357, 0.6569, 0.6213], ["O", 0.0773, 0.1549, 0.962], ["O", 0.25, 0.5673, 0.9474], ["O", 0.1444, 0.104, 0.4968], ["Lu", 0.0438, 0.7886, 0.7924], ["O", 0.0715, 0.436, 0.8978], ["Lu", 0.3049, 0.6908, 0.8331], ["Lu", 0.0967, 0.6148, 0.9085], ["O", 0.4787, 0.168, 0.6069], ["Lu", 0.5491, 0.6797, 0.5412], ["O", 0.8098, 0.5341, 0.739], ["O", 0.0516, 0.2162, 0.6966], ["O", 0.6402, 0.9071, 0.835], ["O", 0.9199, 0.0852, 0.5546], ["Lu", 0.2307, 0.9536, 0.8793], ["O", 0.5383, 0.3846, 0.6748], ["O", 0.9799, 0.1833, 0.773], ["O", 0.8694, 0.7061, 0.6737], ["Lu", 0.0799, 0.0533, 0.805], ["O", 0.4517, 0.3861, 0.8556], ["O", 0.4616, 0.7531, 0.8135], ["O", 0.3747, 0.0416, 0.8686], ["O", 0.4118, 0.9685, 0.7702], ["Lu", 0.576, 0.7183, 0.9351], ["O", 0.7167, 0.4219, 0.9324], ["O", 0.9064, 0.4418, 0.8343], ["Lu", 0.6055, 0.2297, 0.6517], ["Lu", 0.1142, 0.2586, 0.8937], ["O", 0.0397, 0.9605, 0.647], ["O", 0.5966, 0.1244, 0.8702], ["Lu", 0.0053, 0.6127, 0.5755], ["O", 0.9431, 0.2951, 0.5923], ["O", 0.4056, 0.4006, 0.6015], ["Lu", 0.79, 0.2104, 0.5666], ["Lu", 0.0312, 0.7973, 0.6776], ["O", 0.3216, 0.5036, 0.6886], ["O", 0.1673, 0.6015, 0.4836], ["Lu", 0.2164, 0.5481, 0.6375], ["Lu", 0.7027, 0.951, 0.8951], ["O", 0.6788, 0.7954, 0.5206], ["Lu", 0.4016, 0.0376, 0.6472], ["O", 0.7085, 0.3329, 0.8536]]}, "structure_after_r2scan": {"lattice_angstrom": [[12.012, 0.0, 0.0], [0.0, 12.012, 0.0], [0.0, 0.0, 32.36]], "sites_fractional": [["In", 0.0096, 0.9763, 0.4669], ["In", 0.2562, 0.2344, 0.4789], ["In", 0.0234, 0.5129, 0.4617], ["In", 0.2503, 0.7417, 0.4742], ["In", 0.5209, 0.9829, 0.4576], ["In", 0.7189, 0.219, 0.4699], ["In", 0.5162, 0.5018, 0.4522], ["In", 0.7454, 0.7443, 0.4664], ["P", 0.1334, 0.362, 0.4226], ["As", 0.3801, 0.1244, 0.4213], ["P", 0.1371, 0.8654, 0.4189], ["As", 0.377, 0.6354, 0.4172], ["P", 0.634, 0.3601, 0.4159], ["As", 0.8788, 0.1208, 0.4237], ["P", 0.6355, 0.8606, 0.4128], ["As", 0.8793, 0.6278, 0.418], ["In", 0.0032, 0.2474, 0.3746], ["In", 0.2478, 0.0017, 0.3733], ["In", 0.0088, 0.7539, 0.3714], ["In", 0.2447, 0.4976, 0.3742], ["In", 0.5006, 0.2464, 0.3709], ["In", 0.7532, 0.0049, 0.3726], ["In", 0.5037, 0.7487, 0.3685], ["In", 0.7493, 0.5001, 0.3718], ["P", 0.125, 0.125, 0.3248], ["As", 0.375, 0.375, 0.3248], ["P", 0.125, 0.625, 0.3248], ["As", 0.375, 0.875, 0.3248], ["P", 0.625, 0.125, 0.3248], ["As", 0.875, 0.375, 0.3248], ["P", 0.625, 0.625, 0.3248], ["As", 0.875, 0.875, 0.3248], ["In", 0.004, 0.0, 0.2784], ["In", 0.246, 0.25, 0.2784], ["In", 0.004, 0.5, 0.2784], ["In", 0.246, 0.75, 0.2784], ["In", 0.504, 0.0, 0.2784], ["In", 0.746, 0.25, 0.2784], ["In", 0.504, 0.5, 0.2784], ["In", 0.746, 0.75, 0.2784], ["P", 0.125, 0.375, 0.232], ["As", 0.375, 0.125, 0.232], ["P", 0.125, 0.875, 0.232], ["As", 0.375, 0.625, 0.232], ["P", 0.625, 0.375, 0.232], ["As", 0.875, 0.125, 0.232], ["P", 0.625, 0.875, 0.232], ["As", 0.875, 0.625, 0.232], ["In", 0.004, 0.25, 0.1856], ["In", 0.246, 0.0, 0.1856], ["In", 0.004, 0.75, 0.1856], ["In", 0.246, 0.5, 0.1856], ["In", 0.504, 0.25, 0.1856], ["In", 0.746, 0.0, 0.1856], ["In", 0.504, 0.75, 0.1856], ["In", 0.746, 0.5, 0.1856], ["P", 0.125, 0.125, 0.1392], ["As", 0.375, 0.375, 0.1392], ["P", 0.125, 0.625, 0.1392], ["As", 0.375, 0.875, 0.1392], ["P", 0.625, 0.125, 0.1392], ["As", 0.875, 0.375, 0.1392], ["P", 0.625, 0.625, 0.1392], ["As", 0.875, 0.875, 0.1392], ["In", 0.9939, 0.0103, 0.0927], ["In", 0.2478, 0.2522, 0.0909], ["In", 0.9969, 0.5079, 0.0916], ["In", 0.2399, 0.7585, 0.0943], ["In", 0.4987, 0.0059, 0.0917], ["In", 0.7458, 0.2475, 0.0915], ["In", 0.5056, 0.495, 0.0929], ["In", 0.7516, 0.7455, 0.0939], ["P", 0.1182, 0.3782, 0.0454], ["As", 0.3643, 0.1279, 0.036], ["P", 0.1251, 0.8938, 0.0483], ["As", 0.3602, 0.6189, 0.051], ["P", 0.6281, 0.3755, 0.043], ["As", 0.8597, 0.1194, 0.0413], ["P", 0.6368, 0.8843, 0.0519], ["As", 0.869, 0.6266, 0.0414], ["In", 0.9814, 0.2644, 0.0001], ["In", 0.1868, 0.0443, 0.9936], ["In", 0.9899, 0.7797, 0.0039], ["In", 0.204, 0.5319, 0.0027], ["In", 0.5075, 0.2562, 0.9957], ["In", 0.7582, 0.9604, 0.9899], ["In", 0.523, 0.7339, 0.0205], ["In", 0.7505, 0.4873, 0.9902], ["O", 0.4883, 0.1376, 0.6933], ["O", 0.1953, 0.0983, 0.7554], ["O", 0.363, 0.6719, 0.5273], ["O", 0.6923, 0.5323, 0.65], ["Lu", 0.1289, 0.2691, 0.7551], ["Lu", 0.7818, 0.9508, 0.7961], ["Lu", 0.2686, 0.7658, 0.9555], ["O", 0.7948, 0.1064, 0.8338], ["Lu", 0.7123, 0.2154, 0.9046], ["Lu", 0.7675, 0.937, 0.5381], ["O", 0.5687, 0.7022, 0.606], ["Lu", 0.6478, 0.2078, 0.804], ["O", 0.1107, 0.6833, 0.9734], ["O", 0.9246, 0.9162, 0.9726], ["O", 0.8388, 0.8405, 0.59], ["Lu", 0.0427, 0.1948, 0.5407], ["O", 0.0735, 0.7655, 0.6016], ["O", 0.2734, 0.1631, 0.6545], ["Lu", 0.7558, 0.4588, 0.7963], ["O", 0.233, 0.5395, 0.8536], ["O", 0.2134, 0.9343, 0.9464], ["O", 0.4115, 0.4238, 0.496], ["Lu", 0.8673, 0.2185, 0.7191], ["Lu", 0.604, 0.453, 0.8826], ["O", 0.5862, 0.505, 0.5608], ["Lu", 0.3732, 0.1143, 0.7437], ["O", 0.2995, 0.9736, 0.6953], ["Lu", 0.7694, 0.4907, 0.5234], ["O", 0.0914, 0.0698, 0.8717], ["O", 0.3127, 0.2957, 0.7417], ["Lu", 0.9612, 0.5353, 0.7032], ["O", 0.616, 0.2424, 0.5254], ["O", 0.7785, 0.0726, 0.9352], ["O", 0.6464, 0.8809, 0.9508], ["O", 0.9196, 0.24, 0.8956], ["Lu", 0.2522, 0.7544, 0.5767], ["O", 0.3229, 0.9185, 0.5954], ["O", 0.09, 0.4567, 0.7519], ["O", 0.9399, 0.5408, 0.5168], ["O", 0.9687, 0.6903, 0.7398], ["Lu", 0.2698, 0.0042, 0.5366], ["O", 0.363, 0.1832, 0.5312], ["Lu", 0.464, 0.6646, 0.7536], ["O", 0.0333, 0.6623, 0.8437], ["Lu", 0.1381, 0.0472, 0.688], ["O", 0.8149, 0.5747, 0.5812], ["O", 0.9996, 0.4957, 0.6298], ["O", 0.1558, 0.1118, 0.5778], ["O", 0.1981, 0.3569, 0.6333], ["O", 0.8103, 0.7539, 0.8058], ["O", 0.5255, 0.6228, 0.6894], ["O", 0.7917, 0.2877, 0.7724], ["Lu", 0.352, 0.3228, 0.6775], ["O", 0.1891, 0.8916, 0.8166], ["O", 0.1992, 0.7012, 0.7771], ["Lu", 0.6321, 0.7169, 0.826], ["O", 0.4373, 0.7744, 0.9661], ["O", 0.9561, 0.9309, 0.7952], ["Lu", 0.263, 0.4973, 0.5253], ["Lu", 0.4475, 0.7601, 0.6588], ["O", 0.8886, 0.3653, 0.6813], ["O", 0.6961, 0.5584, 0.8461], ["O", 0.7015, 0.3109, 0.6059], ["O", 0.1053, 0.2937, 0.8242], ["O", 0.4844, 0.5717, 0.9027], ["O", 0.7479, 0.8866, 0.7331], ["Lu", 0.6334, 0.4925, 0.7109], ["Lu", 0.4271, 0.3702, 0.7889], ["O", 0.1954, 0.8485, 0.5223], ["O", 0.7306, 0.143, 0.687], ["Lu", 0.8145, 0.4328, 0.6245], ["O", 0.633, 0.6249, 0.9852], ["O", 0.54, 0.2482, 0.934], ["O", 0.6329, 0.055, 0.7726], ["Lu", 0.3365, 0.4608, 0.8964], ["Lu", 0.2277, 0.5734, 0.7319], ["O", 0.2337, 0.7621, 0.8922], ["O", 0.6951, 0.7501, 0.8876], ["O", 0.0999, 0.887, 0.7262], ["Lu", 0.2826, 0.2408, 0.5904], ["O", 0.2859, 0.2857, 0.9043], ["Lu", 0.2663, 0.8674, 0.7483], ["Lu", 0.0334, 0.3122, 0.642], ["Lu", 0.9014, 0.2462, 0.8254], ["Lu", 0.9934, 0.9257, 0.5886], ["O", 0.8176, 0.3193, 0.5118], ["O", 0.4547, 0.1844, 0.803], ["O", 0.9221, 0.6056, 0.9156], ["O", 0.368, 0.533, 0.7743], ["O", 0.6483, 0.5886, 0.4862], ["O", 0.6594, 0.0512, 0.4907], ["Lu", 0.4319, 0.1986, 0.8798], ["O", 0.4358, 0.9636, 0.5129], ["O", 0.9009, 0.8753, 0.4991], ["O", 0.6361, 0.6373, 0.7636], ["Lu", 0.4978, 0.3573, 0.5463], ["Lu", 0.7912, 0.7159, 0.739], ["Lu", 0.8665, 0.724, 0.8708], ["O", 0.3441, 0.7367, 0.7141], ["O", 0.591, 0.3888, 0.7695], ["Lu", 0.5074, 0.5259, 0.6261], ["Lu", 0.6327, 0.0048, 0.7093], ["O", 0.9058, 0.3985, 0.9733], ["O", 0.1702, 0.5795, 0.5712], ["Lu", 0.076, 0.478, 0.8228], ["O", 0.1194, 0.6273, 0.6818], ["O", 0.1818, 0.3268, 0.531], ["Lu", 0.4983, 0.9974, 0.8208], ["O", 0.8775, 0.8989, 0.8848], ["Lu", 0.5329, 0.0925, 0.5452], ["O", 0.5293, 0.9157, 0.6656], ["Lu", 0.9499, 0.0363, 0.919], ["Lu", 0.892, 0.4302, 0.9059], ["Lu", 0.7479, 0.7047, 0.62], ["O", 0.6815, 0.0599, 0.5785], ["O", 0.3483, 0.6529, 0.6204], ["O", 0.0754, 0.1519, 0.9598], ["O", 0.2581, 0.5571, 0.9437], ["O", 0.1344, 0.0944, 0.4933], ["Lu", 0.0362, 0.7762, 0.7897], ["O", 0.0735, 0.432, 0.8957], ["Lu", 0.2872, 0.6987, 0.8329], ["Lu", 0.1005, 0.6088, 0.9067], ["O", 0.4673, 0.1697, 0.6042], ["Lu", 0.5429, 0.6749, 0.5402], ["O", 0.8032, 0.5239, 0.736], ["O", 0.0482, 0.2088, 0.696], ["O", 0.6381, 0.897, 0.833], ["O", 0.9127, 0.0674, 0.5499], ["Lu", 0.2254, 0.9473, 0.8797], ["O", 0.5294, 0.3747, 0.6702], ["O", 0.9798, 0.1697, 0.7724], ["O", 0.863, 0.6976, 0.6711], ["Lu", 0.0814, 0.0399, 0.8031], ["O", 0.4571, 0.3719, 0.8551], ["O", 0.4522, 0.7407, 0.8145], ["O", 0.3717, 0.0309, 0.8684], ["O", 0.4111, 0.9569, 0.7683], ["Lu", 0.5756, 0.7085, 0.9332], ["O", 0.7176, 0.4113, 0.9308], ["O", 0.9079, 0.4336, 0.8322], ["Lu", 0.6009, 0.2198, 0.6483], ["Lu", 0.1149, 0.2538, 0.8921], ["O", 0.0246, 0.9557, 0.6499], ["O", 0.595, 0.1156, 0.8681], ["Lu", 0.9963, 0.6119, 0.5759], ["O", 0.9381, 0.2774, 0.5899], ["O", 0.3837, 0.4076, 0.593], ["Lu", 0.7826, 0.2032, 0.564], ["Lu", 0.0255, 0.7858, 0.678], ["O", 0.318, 0.4909, 0.6841], ["O", 0.1702, 0.5874, 0.4811], ["Lu", 0.2097, 0.5348, 0.6344], ["Lu", 0.7036, 0.9396, 0.8933], ["O", 0.6666, 0.7942, 0.5211], ["Lu", 0.396, 0.0278, 0.6447], ["O", 0.7116, 0.3248, 0.851]]}, "definitions": "The barrier for holes is the channel's valence edge less the insulator's, and that for electrons is the insulator's conduction edge less the channel's. By our own rule, the glass's valence edge passes over one filled level for every 20 anions, which in oxides usually puts it 0.2 to 0.7 eV under the highest, and with nitrogen can put it further. Its conduction edge passes over up to as many empty levels that are spread over fewer than ten atoms.", "run_times": ["r²SCAN and HSE06 on the channel's crystal in our DFT code (8 atoms): 118 s on 16 vCPUs (AMD EPYC).", "melt, quench and vibrations of the glass with PET-MAD, 6 runs (100 atoms): 776 to 1,995 s each on 4 vCPUs (AMD EPYC, Intel Xeon).", "r²SCAN relaxation of the glass in our DFT code, 6 runs (100 atoms): 135 to 831 s each on 16 vCPUs (AMD EPYC).", "levels of the glass in our DFT code, once with HSE06 and twice with dielectric-dependent PBE0, 6 runs (100 atoms): 531 to 915 s each on 16 vCPUs (AMD EPYC, Intel Xeon).", "melt and quench of the insulator on the channel with PET-MAD, 10 runs (245 atoms): 1,055 to 3,282 s each on 16 vCPUs (AMD EPYC, Intel Xeon).", "r²SCAN relaxation of the stack in our DFT code, 10 runs (245 atoms): 354 to 1,009 s each on 16 vCPUs (AMD EPYC, Intel Xeon)."]}